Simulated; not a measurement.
{"series": "W on the Hf site of amorphous HfO₂ in a stack of amorphous HfO₂ on monolayer WS₂, by its depth at interface 1, monolayer WS₂ under amorphous HfO₂", "what_changes": "its depth, and with it the local bonds and strain, and the potential of any built-in field, which in a glass is an accident of this small cell", "about": "These values are gathered from the members' own records, and the series may have further members that aren't given here. A pair of members is compared in the methods that have both. The methods disagree on it if two put it in opposite orders, each by more than any stated margin, and it's otherwise too close to tell if one is within that margin. Signs are counted likewise. A percentage is null where the mean size is within the margin. Agreement between methods doesn't show that they're right.", "quantities": [{"quantity": "the level +2/+1, in eV over the valence edge of monolayer WS₂", "methods_and_checks": ["Plane-wave PAW DFT, with waves that fade out about a cutoff of 510 eV and end at 561, the one k-point (¼, ¼, ¼) and 0.01 eV of Gaussian smearing. The meta-GGA r²SCAN and the screened hybrid HSE06 each relaxed all the atoms, at a fixed lattice. In this stack r²SCAN has rVV10 and HSE06 has D3(BJ), and the others have no dispersion. In the model that corrects for periodic images, the sheet has its bulk crystal's permittivities over one layer's spacing, and a further 0.6 Å of vacuum, with smoothed edges, parts it from the insulator on each side. That width was fitted to the far atoms' potentials in 58 charged states of such stacks with glasses, and in five with h-BN. Each cell is a periodic stack of 200 to 350 atoms or so, and a charge's images are corrected for in a model of layered dielectrics. Each charge has the lowest form that a search found near that site with the charge kept at the defect. Where a level lies outside the stack's gap, one of its charges is only metastable, and may lie several eV over a form that gives its carrier to the bands. A layer's band edges are calculated apart, in the same functional on a k-mesh, and lined up by the potential at its inner atoms. They are the bulk material's, and lack a thin layer's confinement, though a monolayer's are those of the lone sheet. A crystal's have r²SCAN's shift from spin–orbit coupling, which nothing else has, and a glass's lie in the tails of its bands. Against 10 measured levels of dangling bonds at Si and SiC under SiO₂, HSE06 was 0.58 eV off on average (28% of the gap). That failed our check, as it did no better between like cases than predicting no change. On Si its +1/0 levels were on average 0.31 eV too low (28%), and its 0/−1 levels 0.13 eV too high (12%). On SiC those of a C adatom over a second-layer C, which may not be the measured centre, were 2.01 eV too high (62%). Against 46 measured levels of main-group defects in bulk crystals, placed in the middle of such stacks' channels, HSE06 gave a value for 43, and was 0.13 eV off on average (7% of the gap). That missed our marks, but beat predicting no change between like cases. Against 24 measured levels of transition metals placed likewise, HSE06 was 0.18 eV off on average (13% of the gap). That passed our check. Against 9 measured levels in insulators, which are less surely assigned, HSE06 gave a value for 7, and was 0.54 eV off on average (8% of the insulator's calculated gap), mostly too low. That missed our marks, but beat predicting no change between like cases. Against 36 measured valence offsets at insulators, HSE06 was 0.73 eV off on average (36% of their size), mostly too low. That missed our marks, but beat predicting no change between like cases. HSE06's isotropic hyperfine couplings were a median of 22% from 9 measured ones. That missed our marks, but beat predicting no change between like cases."], "members": [{"member": "2.2 Å into the amorphous HfO₂ from interface 1, monolayer WS₂ under amorphous HfO₂ (at Hf59, which was bonded to seven O)", "note": "In HSE06's charge 0, −1 and −2 one of the stack's own H atoms has left its bond (O155–H191), which makes another defect. Its energy and levels include that reaction. A cell of twice the area moves HSE06's energy of charge +2 by -0.20 eV and +1 by -0.16 eV, so the values aren't converged to better than that.", "HSE06": 1.76, "HISS": 1.67, "TASK": 1.89, "r²SCAN": 1.57}, {"member": "2.3 Å into the amorphous HfO₂ from interface 1, monolayer WS₂ under amorphous HfO₂ (at Hf69, which was bonded to six O)", "note": "In HSE06's charge +2 the atoms that have moved or rebonded reach nearly or right across the cell, so that form may need its own periodic images. ", "HSE06": 2.41, "HISS": 2.33, "TASK": 2.79, "r²SCAN": 2.2}, {"member": "2.8 Å into the amorphous HfO₂ from interface 1, monolayer WS₂ under amorphous HfO₂ (at Hf63, which was bonded to six O)", "note": "In HSE06's charge +2, +1 and 0 the atoms that have moved or rebonded reach nearly or right across the cell, so that form may need its own periodic images. ", "HSE06": 1.96, "HISS": 1.86, "TASK": 2.24, "r²SCAN": 1.84}, {"member": "5.7 Å into the amorphous HfO₂ from interface 1, monolayer WS₂ under amorphous HfO₂ (at Hf86, which was bonded to six O)", "HSE06": 1.62, "HISS": 1.52, "TASK": 1.74, "r²SCAN": 1.51}], "agreement": {"margin": 0.05, "HISS against HSE06": {"on_each_member's_sign": {"agree": 4, "disagree": 0}, "on_each_pair's_order": {"agree": 6, "disagree": 0}, "mean_difference": -0.0925, "mean_absolute_difference_as_percent_of_the_mean_size": 4.8, "mean_absolute_difference_in_changes_between_members_as_percent_of_their_mean_size": 2.7}, "TASK against HSE06": {"on_each_member's_sign": {"agree": 4, "disagree": 0}, "on_each_pair's_order": {"agree": 6, "disagree": 0}, "mean_difference": 0.227, "mean_absolute_difference_as_percent_of_the_mean_size": 11.7, "mean_absolute_difference_in_changes_between_members_as_percent_of_their_mean_size": 36.2}, "r²SCAN against HSE06": {"on_each_member's_sign": {"agree": 4, "disagree": 0}, "on_each_pair's_order": {"agree": 6, "disagree": 0}, "mean_difference": -0.157, "mean_absolute_difference_as_percent_of_the_mean_size": 8.1, "mean_absolute_difference_in_changes_between_members_as_percent_of_their_mean_size": 14.4}}}, {"quantity": "the level +1/0, in eV over the valence edge of monolayer WS₂", "methods_and_checks": ["Plane-wave PAW DFT, with waves that fade out about a cutoff of 510 eV and end at 561, the one k-point (¼, ¼, ¼) and 0.01 eV of Gaussian smearing. The meta-GGA r²SCAN and the screened hybrid HSE06 each relaxed all the atoms, at a fixed lattice. In this stack r²SCAN has rVV10 and HSE06 has D3(BJ), and the others have no dispersion. In the model that corrects for periodic images, the sheet has its bulk crystal's permittivities over one layer's spacing, and a further 0.6 Å of vacuum, with smoothed edges, parts it from the insulator on each side. That width was fitted to the far atoms' potentials in 58 charged states of such stacks with glasses, and in five with h-BN. Each cell is a periodic stack of 200 to 350 atoms or so, and a charge's images are corrected for in a model of layered dielectrics. Each charge has the lowest form that a search found near that site with the charge kept at the defect. Where a level lies outside the stack's gap, one of its charges is only metastable, and may lie several eV over a form that gives its carrier to the bands. A layer's band edges are calculated apart, in the same functional on a k-mesh, and lined up by the potential at its inner atoms. They are the bulk material's, and lack a thin layer's confinement, though a monolayer's are those of the lone sheet. A crystal's have r²SCAN's shift from spin–orbit coupling, which nothing else has, and a glass's lie in the tails of its bands. Against 10 measured levels of dangling bonds at Si and SiC under SiO₂, HSE06 was 0.58 eV off on average (28% of the gap). That failed our check, as it did no better between like cases than predicting no change. On Si its +1/0 levels were on average 0.31 eV too low (28%), and its 0/−1 levels 0.13 eV too high (12%). On SiC those of a C adatom over a second-layer C, which may not be the measured centre, were 2.01 eV too high (62%). Against 46 measured levels of main-group defects in bulk crystals, placed in the middle of such stacks' channels, HSE06 gave a value for 43, and was 0.13 eV off on average (7% of the gap). That missed our marks, but beat predicting no change between like cases. Against 24 measured levels of transition metals placed likewise, HSE06 was 0.18 eV off on average (13% of the gap). That passed our check. Against 9 measured levels in insulators, which are less surely assigned, HSE06 gave a value for 7, and was 0.54 eV off on average (8% of the insulator's calculated gap), mostly too low. That missed our marks, but beat predicting no change between like cases. Against 36 measured valence offsets at insulators, HSE06 was 0.73 eV off on average (36% of their size), mostly too low. That missed our marks, but beat predicting no change between like cases. HSE06's isotropic hyperfine couplings were a median of 22% from 9 measured ones. That missed our marks, but beat predicting no change between like cases."], "members": [{"member": "2.2 Å into the amorphous HfO₂ from interface 1, monolayer WS₂ under amorphous HfO₂ (at Hf59, which was bonded to seven O)", "note": "In HSE06 these two charges are never the lowest together. In HSE06's charge 0, −1 and −2 one of the stack's own H atoms has left its bond (O155–H191), which makes another defect. Its energy and levels include that reaction. A cell of twice the area moves HSE06's energy of charge +2 by -0.20 eV and +1 by -0.16 eV, so the values aren't converged to better than that.", "HSE06": 2.37, "HISS": 2.77, "TASK": 1.82, "r²SCAN": 1.93}, {"member": "2.3 Å into the amorphous HfO₂ from interface 1, monolayer WS₂ under amorphous HfO₂ (at Hf69, which was bonded to six O)", "note": "In HSE06's charge +2 the atoms that have moved or rebonded reach nearly or right across the cell, so that form may need its own periodic images. ", "HSE06": 2.67, "HISS": 2.87, "TASK": 2.59, "r²SCAN": 2.46}, {"member": "2.8 Å into the amorphous HfO₂ from interface 1, monolayer WS₂ under amorphous HfO₂ (at Hf63, which was bonded to six O)", "note": "In HSE06's charge +2, +1 and 0 the atoms that have moved or rebonded reach nearly or right across the cell, so that form may need its own periodic images. ", "HSE06": 2.95, "HISS": 3.17, "TASK": 3.1}, {"member": "5.7 Å into the amorphous HfO₂ from interface 1, monolayer WS₂ under amorphous HfO₂ (at Hf86, which was bonded to six O)", "HSE06": 2.32, "HISS": 2.33, "TASK": 2.33, "r²SCAN": 2.1}], "agreement": {"margin": 0.05, "HISS against HSE06": {"on_each_member's_sign": {"agree": 4, "disagree": 0}, "on_each_pair's_order": {"agree": 5, "disagree": 0, "too_close_to_tell": 1}, "mean_difference": 0.208, "mean_absolute_difference_as_percent_of_the_mean_size": 8.1, "mean_absolute_difference_in_changes_between_members_as_percent_of_their_mean_size": 54.3}, "TASK against HSE06": {"on_each_member's_sign": {"agree": 4, "disagree": 0}, "on_each_pair's_order": {"agree": 5, "disagree": 0, "too_close_to_tell": 1}, "mean_difference": -0.117, "mean_absolute_difference_as_percent_of_the_mean_size": 7.7, "mean_absolute_difference_in_changes_between_members_as_percent_of_their_mean_size": 100.0}, "r²SCAN against HSE06": {"on_each_member's_sign": {"agree": 3, "disagree": 0}, "on_each_pair's_order": {"agree": 2, "disagree": 0, "too_close_to_tell": 1}, "mean_difference": -0.29, "mean_absolute_difference_as_percent_of_the_mean_size": 11.8, "mean_absolute_difference_in_changes_between_members_as_percent_of_their_mean_size": 65.7}}}, {"quantity": "the formation energy of charge +2, in eV, with atoms exchanged with their elements and the Fermi level at the valence edge of monolayer WS₂", "methods_and_checks": ["Plane-wave PAW DFT, with waves that fade out about a cutoff of 510 eV and end at 561, the one k-point (¼, ¼, ¼) and 0.01 eV of Gaussian smearing. The meta-GGA r²SCAN and the screened hybrid HSE06 each relaxed all the atoms, at a fixed lattice. In this stack r²SCAN has rVV10 and HSE06 has D3(BJ), and the others have no dispersion. In the model that corrects for periodic images, the sheet has its bulk crystal's permittivities over one layer's spacing, and a further 0.6 Å of vacuum, with smoothed edges, parts it from the insulator on each side. That width was fitted to the far atoms' potentials in 58 charged states of such stacks with glasses, and in five with h-BN. Each cell is a periodic stack of 200 to 350 atoms or so, and a charge's images are corrected for in a model of layered dielectrics. Each charge has the lowest form that a search found near that site with the charge kept at the defect. Where a level lies outside the stack's gap, one of its charges is only metastable, and may lie several eV over a form that gives its carrier to the bands. A layer's band edges are calculated apart, in the same functional on a k-mesh, and lined up by the potential at its inner atoms. They are the bulk material's, and lack a thin layer's confinement, though a monolayer's are those of the lone sheet. A crystal's have r²SCAN's shift from spin–orbit coupling, which nothing else has, and a glass's lie in the tails of its bands. Against 10 measured levels of dangling bonds at Si and SiC under SiO₂, HSE06 was 0.58 eV off on average (28% of the gap). That failed our check, as it did no better between like cases than predicting no change. On Si its +1/0 levels were on average 0.31 eV too low (28%), and its 0/−1 levels 0.13 eV too high (12%). On SiC those of a C adatom over a second-layer C, which may not be the measured centre, were 2.01 eV too high (62%). Against 46 measured levels of main-group defects in bulk crystals, placed in the middle of such stacks' channels, HSE06 gave a value for 43, and was 0.13 eV off on average (7% of the gap). That missed our marks, but beat predicting no change between like cases. Against 24 measured levels of transition metals placed likewise, HSE06 was 0.18 eV off on average (13% of the gap). That passed our check. Against 9 measured levels in insulators, which are less surely assigned, HSE06 gave a value for 7, and was 0.54 eV off on average (8% of the insulator's calculated gap), mostly too low. That missed our marks, but beat predicting no change between like cases. Against 36 measured valence offsets at insulators, HSE06 was 0.73 eV off on average (36% of their size), mostly too low. That missed our marks, but beat predicting no change between like cases. HSE06's isotropic hyperfine couplings were a median of 22% from 9 measured ones. That missed our marks, but beat predicting no change between like cases."], "members": [{"member": "2.2 Å into the amorphous HfO₂ from interface 1, monolayer WS₂ under amorphous HfO₂ (at Hf59, which was bonded to seven O)", "note": "In HSE06's charge 0, −1 and −2 one of the stack's own H atoms has left its bond (O155–H191), which makes another defect. Its energy and levels include that reaction. A cell of twice the area moves HSE06's energy of charge +2 by -0.20 eV and +1 by -0.16 eV, so the values aren't converged to better than that.", "HSE06": 2.27, "HISS": 2.06, "r²SCAN": 2.53}, {"member": "2.3 Å into the amorphous HfO₂ from interface 1, monolayer WS₂ under amorphous HfO₂ (at Hf69, which was bonded to six O)", "note": "In HSE06's charge +2 the atoms that have moved or rebonded reach nearly or right across the cell, so that form may need its own periodic images. ", "HSE06": 1.49, "HISS": 1.21, "r²SCAN": 1.74}, {"member": "2.8 Å into the amorphous HfO₂ from interface 1, monolayer WS₂ under amorphous HfO₂ (at Hf63, which was bonded to six O)", "note": "In HSE06's charge +2, +1 and 0 the atoms that have moved or rebonded reach nearly or right across the cell, so that form may need its own periodic images. ", "HSE06": 1.84, "HISS": 1.66, "r²SCAN": 1.99}, {"member": "5.7 Å into the amorphous HfO₂ from interface 1, monolayer WS₂ under amorphous HfO₂ (at Hf86, which was bonded to six O)", "HSE06": 2.22, "HISS": 2.0, "r²SCAN": 2.36}], "agreement": {"margin": 0.05, "all methods": {"on_each_member's_sign": {"agree": 4, "disagree": 0}, "on_each_pair's_order": {"agree": 5, "disagree": 0, "too_close_to_tell": 1}}, "HISS against HSE06": {"on_each_member's_sign": {"agree": 4, "disagree": 0}, "on_each_pair's_order": {"agree": 5, "disagree": 0, "too_close_to_tell": 1}, "mean_difference": -0.223, "mean_absolute_difference_as_percent_of_the_mean_size": 11.4, "mean_absolute_difference_in_changes_between_members_as_percent_of_their_mean_size": 11.4}, "r²SCAN against HSE06": {"on_each_member's_sign": {"agree": 4, "disagree": 0}, "on_each_pair's_order": {"agree": 5, "disagree": 0, "too_close_to_tell": 1}, "mean_difference": 0.2, "mean_absolute_difference_as_percent_of_the_mean_size": 10.2, "mean_absolute_difference_in_changes_between_members_as_percent_of_their_mean_size": 16.9}}}, {"quantity": "the formation energy of charge +1, in eV, with atoms exchanged with their elements and the Fermi level at the valence edge of monolayer WS₂", "methods_and_checks": ["Plane-wave PAW DFT, with waves that fade out about a cutoff of 510 eV and end at 561, the one k-point (¼, ¼, ¼) and 0.01 eV of Gaussian smearing. The meta-GGA r²SCAN and the screened hybrid HSE06 each relaxed all the atoms, at a fixed lattice. In this stack r²SCAN has rVV10 and HSE06 has D3(BJ), and the others have no dispersion. In the model that corrects for periodic images, the sheet has its bulk crystal's permittivities over one layer's spacing, and a further 0.6 Å of vacuum, with smoothed edges, parts it from the insulator on each side. That width was fitted to the far atoms' potentials in 58 charged states of such stacks with glasses, and in five with h-BN. Each cell is a periodic stack of 200 to 350 atoms or so, and a charge's images are corrected for in a model of layered dielectrics. Each charge has the lowest form that a search found near that site with the charge kept at the defect. Where a level lies outside the stack's gap, one of its charges is only metastable, and may lie several eV over a form that gives its carrier to the bands. A layer's band edges are calculated apart, in the same functional on a k-mesh, and lined up by the potential at its inner atoms. They are the bulk material's, and lack a thin layer's confinement, though a monolayer's are those of the lone sheet. A crystal's have r²SCAN's shift from spin–orbit coupling, which nothing else has, and a glass's lie in the tails of its bands. Against 10 measured levels of dangling bonds at Si and SiC under SiO₂, HSE06 was 0.58 eV off on average (28% of the gap). That failed our check, as it did no better between like cases than predicting no change. On Si its +1/0 levels were on average 0.31 eV too low (28%), and its 0/−1 levels 0.13 eV too high (12%). On SiC those of a C adatom over a second-layer C, which may not be the measured centre, were 2.01 eV too high (62%). Against 46 measured levels of main-group defects in bulk crystals, placed in the middle of such stacks' channels, HSE06 gave a value for 43, and was 0.13 eV off on average (7% of the gap). That missed our marks, but beat predicting no change between like cases. Against 24 measured levels of transition metals placed likewise, HSE06 was 0.18 eV off on average (13% of the gap). That passed our check. Against 9 measured levels in insulators, which are less surely assigned, HSE06 gave a value for 7, and was 0.54 eV off on average (8% of the insulator's calculated gap), mostly too low. That missed our marks, but beat predicting no change between like cases. Against 36 measured valence offsets at insulators, HSE06 was 0.73 eV off on average (36% of their size), mostly too low. That missed our marks, but beat predicting no change between like cases. HSE06's isotropic hyperfine couplings were a median of 22% from 9 measured ones. That missed our marks, but beat predicting no change between like cases."], "members": [{"member": "2.2 Å into the amorphous HfO₂ from interface 1, monolayer WS₂ under amorphous HfO₂ (at Hf59, which was bonded to seven O)", "note": "In HSE06's charge 0, −1 and −2 one of the stack's own H atoms has left its bond (O155–H191), which makes another defect. Its energy and levels include that reaction. A cell of twice the area moves HSE06's energy of charge +2 by -0.20 eV and +1 by -0.16 eV, so the values aren't converged to better than that.", "HSE06": 4.03, "HISS": 3.73, "r²SCAN": 4.1}, {"member": "2.3 Å into the amorphous HfO₂ from interface 1, monolayer WS₂ under amorphous HfO₂ (at Hf69, which was bonded to six O)", "note": "In HSE06's charge +2 the atoms that have moved or rebonded reach nearly or right across the cell, so that form may need its own periodic images. ", "HSE06": 3.89, "HISS": 3.55, "r²SCAN": 3.94}, {"member": "2.8 Å into the amorphous HfO₂ from interface 1, monolayer WS₂ under amorphous HfO₂ (at Hf63, which was bonded to six O)", "note": "In HSE06's charge +2, +1 and 0 the atoms that have moved or rebonded reach nearly or right across the cell, so that form may need its own periodic images. ", "HSE06": 3.8, "HISS": 3.52, "r²SCAN": 3.82}, {"member": "5.7 Å into the amorphous HfO₂ from interface 1, monolayer WS₂ under amorphous HfO₂ (at Hf86, which was bonded to six O)", "HSE06": 3.84, "HISS": 3.52, "r²SCAN": 3.87}], "agreement": {"margin": 0.05, "all methods": {"on_each_member's_sign": {"agree": 4, "disagree": 0}, "on_each_pair's_order": {"agree": 3, "disagree": 0, "too_close_to_tell": 3}}, "HISS against HSE06": {"on_each_member's_sign": {"agree": 4, "disagree": 0}, "on_each_pair's_order": {"agree": 3, "disagree": 0, "too_close_to_tell": 3}, "mean_difference": -0.31, "mean_absolute_difference_as_percent_of_the_mean_size": 8.0, "mean_absolute_difference_in_changes_between_members_as_percent_of_their_mean_size": 27.0}, "r²SCAN against HSE06": {"on_each_member's_sign": {"agree": 4, "disagree": 0}, "on_each_pair's_order": {"agree": 4, "disagree": 0, "too_close_to_tell": 2}, "mean_difference": 0.0425, "mean_absolute_difference_as_percent_of_the_mean_size": 1.1, "mean_absolute_difference_in_changes_between_members_as_percent_of_their_mean_size": 23.0}}}, {"quantity": "the formation energy of charge 0, in eV, with atoms exchanged with their elements", "methods_and_checks": ["Plane-wave PAW DFT, with waves that fade out about a cutoff of 510 eV and end at 561, the one k-point (¼, ¼, ¼) and 0.01 eV of Gaussian smearing. The meta-GGA r²SCAN and the screened hybrid HSE06 each relaxed all the atoms, at a fixed lattice. In this stack r²SCAN has rVV10 and HSE06 has D3(BJ), and the others have no dispersion. In the model that corrects for periodic images, the sheet has its bulk crystal's permittivities over one layer's spacing, and a further 0.6 Å of vacuum, with smoothed edges, parts it from the insulator on each side. That width was fitted to the far atoms' potentials in 58 charged states of such stacks with glasses, and in five with h-BN. Each cell is a periodic stack of 200 to 350 atoms or so, and a charge's images are corrected for in a model of layered dielectrics. Each charge has the lowest form that a search found near that site with the charge kept at the defect. Where a level lies outside the stack's gap, one of its charges is only metastable, and may lie several eV over a form that gives its carrier to the bands. A layer's band edges are calculated apart, in the same functional on a k-mesh, and lined up by the potential at its inner atoms. They are the bulk material's, and lack a thin layer's confinement, though a monolayer's are those of the lone sheet. A crystal's have r²SCAN's shift from spin–orbit coupling, which nothing else has, and a glass's lie in the tails of its bands. Against 10 measured levels of dangling bonds at Si and SiC under SiO₂, HSE06 was 0.58 eV off on average (28% of the gap). That failed our check, as it did no better between like cases than predicting no change. On Si its +1/0 levels were on average 0.31 eV too low (28%), and its 0/−1 levels 0.13 eV too high (12%). On SiC those of a C adatom over a second-layer C, which may not be the measured centre, were 2.01 eV too high (62%). Against 46 measured levels of main-group defects in bulk crystals, placed in the middle of such stacks' channels, HSE06 gave a value for 43, and was 0.13 eV off on average (7% of the gap). That missed our marks, but beat predicting no change between like cases. Against 24 measured levels of transition metals placed likewise, HSE06 was 0.18 eV off on average (13% of the gap). That passed our check. Against 9 measured levels in insulators, which are less surely assigned, HSE06 gave a value for 7, and was 0.54 eV off on average (8% of the insulator's calculated gap), mostly too low. That missed our marks, but beat predicting no change between like cases. Against 36 measured valence offsets at insulators, HSE06 was 0.73 eV off on average (36% of their size), mostly too low. That missed our marks, but beat predicting no change between like cases. HSE06's isotropic hyperfine couplings were a median of 22% from 9 measured ones. That missed our marks, but beat predicting no change between like cases."], "members": [{"member": "2.2 Å into the amorphous HfO₂ from interface 1, monolayer WS₂ under amorphous HfO₂ (at Hf59, which was bonded to seven O)", "note": "In HSE06's charge 0, −1 and −2 one of the stack's own H atoms has left its bond (O155–H191), which makes another defect. Its energy and levels include that reaction. A cell of twice the area moves HSE06's energy of charge +2 by -0.20 eV and +1 by -0.16 eV, so the values aren't converged to better than that.", "HSE06": 6.4, "HISS": 6.5, "r²SCAN": 6.03}, {"member": "2.3 Å into the amorphous HfO₂ from interface 1, monolayer WS₂ under amorphous HfO₂ (at Hf69, which was bonded to six O)", "note": "In HSE06's charge +2 the atoms that have moved or rebonded reach nearly or right across the cell, so that form may need its own periodic images. ", "HSE06": 6.56, "HISS": 6.41, "r²SCAN": 6.4}, {"member": "2.8 Å into the amorphous HfO₂ from interface 1, monolayer WS₂ under amorphous HfO₂ (at Hf63, which was bonded to six O)", "note": "In HSE06's charge +2, +1 and 0 the atoms that have moved or rebonded reach nearly or right across the cell, so that form may need its own periodic images. ", "HSE06": 6.76, "HISS": 6.69}, {"member": "5.7 Å into the amorphous HfO₂ from interface 1, monolayer WS₂ under amorphous HfO₂ (at Hf86, which was bonded to six O)", "HSE06": 6.15, "HISS": 5.85, "r²SCAN": 5.97}], "agreement": {"margin": 0.05, "all methods": {"on_each_member's_sign": {"agree": 4, "disagree": 0}, "on_each_pair's_order": {"agree": 5, "disagree": 1}}, "HISS against HSE06": {"on_each_member's_sign": {"agree": 4, "disagree": 0}, "on_each_pair's_order": {"agree": 5, "disagree": 1}, "mean_difference": -0.105, "mean_absolute_difference_as_percent_of_the_mean_size": 2.4, "mean_absolute_difference_in_changes_between_members_as_percent_of_their_mean_size": 64.3}, "r²SCAN against HSE06": {"on_each_member's_sign": {"agree": 3, "disagree": 0}, "on_each_pair's_order": {"agree": 3, "disagree": 0}, "mean_difference": -0.237, "mean_absolute_difference_as_percent_of_the_mean_size": 3.7, "mean_absolute_difference_in_changes_between_members_as_percent_of_their_mean_size": 51.2}}}]}